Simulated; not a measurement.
{"formula": "Zr2V4Si3C3", "space_group": "C2/c", "property": "relaxed structure and formation energy", "method": {"name": "r²SCAN", "program": "dft", "known_error": "On alloys and other crystals with few anions or none in our tests, it missed measured formation enthalpies by 0.05 eV per atom and volumes by 1.5% on average. Its competing phases and elements may have used any of our builds. Put on one zero, their energies agreed within 0.13 meV per atom in nine of ten, but about one magnetic run in fifty ended in another state."}, "notes": ["A learned potential took the relaxation's first steps, and DFT finished it. No distortion of lower symmetry was looked for, except any that an order of spins or orbitals brings, so the crystal may be unstable against one.", "The hull is built from a list of measured and predicted phases of these elements, in the same method. Most of those were relaxed by a learned potential and then loosely by DFT, which in a few left the potential's cell as it was.", "In our tests the cohesive energies of 22 transition metals missed by 0.4 eV per atom on average, and a compound carries its elements' errors in proportion.", "The states at the Fermi level are averaged over about 0.1 eV.", "A label such as V1 counts that element's sites, in the structure's order.", "The formation energy is relative to ω-Zr (lower in r²SCAN than its usual form), bcc V, diamond Si and graphite.", "Our list of phases has no other structure of this formula, so none was compared."], "structure": {"cell": {"a": 8.997, "b": 5.194, "c": 13.076, "beta": 103.82}, "sites": [["Zr", "8f", 0.0398, 0.0803, 0.8831], ["V", "8f", 0.1117, 0.4093, 0.0817], ["V", "8f", 0.2252, 0.4218, 0.4183], ["Si", "4e", 0, 0.4292, 0.25], ["Si", "8f", 0.2424, 0.1563, 0.2507], ["C", "4c", 0.25, 0.25, 0], ["C", "8f", 0.0858, 0.2568, 0.4999]], "relaxed_in": "r²SCAN", "before_relaxation": {"source": "a calculated one from the Open Quantum Materials Database", "space_group": "C2/c", "cell": {"a": 9.043, "b": 5.226, "c": 13.1, "beta": 103.91}, "sites": [["Zr", "8f", 0.0403, 0.0808, 0.8839], ["V", "8f", 0.1118, 0.4102, 0.0816], ["V", "8f", 0.2246, 0.421, 0.4184], ["Si", "4e", 0, 0.4302, 0.25], ["Si", "8f", 0.2417, 0.1551, 0.2506], ["C", "4c", 0.25, 0.25, 0], ["C", "8f", 0.0854, 0.2557, 0.4999]]}}, "values": {"formation_energy_eV_per_atom": -0.712, "energy_above_hull_meV_per_atom": 44, "cohesive_energy_eV_per_atom": 6.29, "band_gap_eV": 0.0, "states_at_fermi_level_per_eV_per_atom": 0.67, "unenhanced_sommerfeld_coefficient_mJ_per_K2_per_mol_of_atoms": 1.57, "density_g_per_cm3": 5.67, "volume_Å3_per_atom": 12.36, "magnetic_order": "none", "dimensions_of_bonding": 3, "is_polar": false, "nearest_neighbours_Å": {"V–C": 2.0, "Zr–C": 2.29, "Si–Si": 2.6}, "neighbours": {"Zr": "3 C (1 at 2.29 and 2 at 2.30 Å), 8 V at 2.97 to 3.07 Å, 6 Si at 2.98 to 3.23 Å and 2 Zr at 3.38 and 3.41 Å", "V1 and V2": "3 C at 2.00 to 2.02 Å, 3 Si at 2.60 to 2.63 Å, 5 V at 2.72 to 3.04 Å and 4 Zr at 2.97 to 3.07 Å", "Si1 and Si2": "4 Si at 2.60 Å, 4 V at 2.60 to 2.63 Å and 4 Zr at 2.98 to 3.23 Å", "C1 and C2": "4 V at 2.00 to 2.02 Å and 2 Zr at 2.29 to 2.30 Å [CV₄Zr₂ octahedron, angles 85 to 98°]"}, "lowest_mixture_of_other_formulas": [{"formula": "Zr2V3Si4", "space_group": "P2_1/c", "share_of_atoms": 0.471, "formation_energy_eV_per_atom": -0.834, "structure_is_from": "Alexandria"}, {"formula": "V6C5", "space_group": "P3_112", "share_of_atoms": 0.324, "formation_energy_eV_per_atom": -0.662, "structure_is_from": "the Materials Project"}, {"formula": "ZrC", "space_group": "Fm-3m", "share_of_atoms": 0.124, "formation_energy_eV_per_atom": -1.003, "structure_is_from": "the Materials Project"}, {"formula": "SiC", "space_group": "P6_3mc", "share_of_atoms": 0.082, "formation_energy_eV_per_atom": -0.3, "structure_is_from": "the Materials Project"}], "energy_above_that_mixture_meV_per_atom": 44}, "notes_on_the_results": {"notes": ["Through its 3 C, Zr shares edges with 1 Zr and 2 V, and corners with 1 Zr (Zr–C–Zr 180°) and 8 V. Through its 3 C, each V shares edges with 1 Zr and 2 V, and corners with 4 Zr and 5 V (V–C–V 94 to 180°). That count leaves out Si.", "No lower state came from starting with parallel or opposed spins. The first, coarse run had moments, which died in the relaxation."]}, "run_times": {"relaxation_and_ground_state": ["The learned potential PET-OMat, first guess at the structure, which DFT may not use (24 atoms): 7 s on 4 vCPUs (AMD EPYC).", "r²SCAN single point (24 atoms, 36 k-points, spin-polarised): 27 s on 4 vCPUs (AMD EPYC).", "r²SCAN single point, 11 runs: from 9 s (24 atoms, 120 k-points, spin-polarised, light settings) to 41 s (48 atoms, 60 k-points, spin-polarised, light settings) on 16 vCPUs, summing to 4.7 min.", "r²SCAN relaxation, 2 runs (24 atoms, 144 k-points, spin-polarised, 6 steps): 50 to 52 s each on 16 vCPUs (AMD EPYC).", "r²SCAN single point with band energies (24 atoms, 192 k-points, bands at 234 k-points): 28 s on 16 vCPUs (AMD EPYC).", "Together these used 1.9 vCPU-hours."]}}